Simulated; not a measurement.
{"formula": "Cs2PuO3", "space_group": "Cmc2_1", "property": "refractive index and optical absorption", "method": {"name": "r²SCAN by independent particles, moved to HSE06's gap, without excitons, local fields, phonons or spin–orbit coupling", "program": "dft", "known_error": "We have no test on magnets, and in our tests on 54 other crystals with direct gaps over 1.2 eV, it missed the refractive index measured below the gap by 3% on average."}, "notes": ["Spin–orbit coupling, which is left out, splits a partly filled f shell, and may change the gap and this spectrum markedly.", "The onsets share the error of HSE06's gap. We have no test on such magnets, and in our tests on four magnetic dioxides of actinides HSE06 missed the measured gap by 0.3 eV on average.", "Coordinates of k are in the reciprocal axes of the conventional cell.", "The remaining notes are on the crystal's structure and ground state.", "A partly filled 5f shell has several states in r²SCAN, and a calculation can end in one that is up to 0.1 eV per atom above the lowest, with another gap and another ranking of the magnetic orders.", "r²SCAN puts the filled 5f levels of plutonium too high and the empty ones too low, so the real gap may be much wider than r²SCAN's, as it was by 1.5 to 2 eV in our tests of three dioxides.", "r²SCAN can choose the wrong magnetic order, or give one to a crystal that really has none."], "caution": "Some of these results are doubtful; see the notes after them.", "values": {"refractive_index_at_long_wavelengths": 1.84, "electronic_permittivity": 3.39, "refractive_index_at_589_nm": 1.88, "refractive_index_at_589_nm_by_polarisation": {"along a": 1.81, "along b": 1.9, "along c": 1.93}, "birefringence_at_long_wavelengths": 0.098, "birefringence_at_589_nm": 0.118, "abbe_number": 28, "onset_of_direct_absorption_at_1_per_μm_eV": 3.31, "onset_above_band_gap_eV": 0.16, "onset_of_direct_absorption_at_10_per_μm_eV": 4.65, "direct_absorption_at_589_nm_per_μm": 0, "efficiency_of_an_ideal_solar_cell_0.5_μm_thick_by_direct_absorption_percent": 1.5}, "structure": {"cell": {"a": 11.579, "b": 7.613, "c": 6.507}, "sites": [["Cs", "8b", 0.164, 0.1388, 0], ["Pu", "4a", 0, 0.4172, 0.4637], ["O", "4a", 0, 0.1542, 0.4108], ["O", "8b", 0.1194, 0.4846, 0.7249]], "relaxed_in": "r²SCAN", "starting_structure": "a calculated one from the Alexandria database"}, "ground_state": {"method": "r²SCAN", "program": "dft", "energy_above_hull_meV_per_atom": 0, "magnetic_order": "ferrimagnetic"}, "notes_on_the_results": {"notes": ["Every transition is moved up by 1.80 eV, which makes the least direct gap 3.17 eV, as in HSE06. The band gap in HSE06 is 3.15 eV, and without phonons nothing is absorbed between the two.", "The transition across r²SCAN's least direct gap, at the zone-boundary point k = (0.5, 0.5, 0), is forbidden or nearly so: its Kane energy 2|p|²/m is under 0.01 eV. No transition at that point up to 3.0 eV higher has a mean Kane energy of 1 eV.", "Some polarisation reaches 1 per μm at 3.30 eV, and at 3.60 eV all of them do, a spread of 0.30 eV. By axis, it is first reached at 3.58 eV along a, 3.41 eV along b and 3.30 eV along c. In between, the strongest absorption falls back to 0.91 per μm, at 3.55 eV.", "Up to 10 eV, the mean ε₂, smoothed by 0.1 eV, has peaks of 1.9 at 5.5 eV, 2.0 at 6.4 eV and 2.6 at 7.2 eV.", "Sunlight (AM1.5G) offers 1.2 mA/cm² above the band gap of 3.15 eV, of which a film 500 nm thick on a mirror, with no reflection at its front, absorbs 0.6. With only the radiative loss of a perfect absorber with that gap, a film's efficiency would be 1.5%. That is as uncertain as the absorption near the edge.", "The shift exceeds the gap that it corrects, so the strength of the absorption near the edge is uncertain. Where that absorption is strong, the index is uncertain too, even at long wavelengths. In a magnet one shift for all transitions is crude, and those within an ion's own shell, which colour many such crystals, are missing. Its magnetic order, with its orbitals, has less symmetry than the given structure, and so adds to any difference between polarisations. Domains, or warmth, would average that part out. With Pu, spin–orbit coupling could lower the edge by anything from almost nothing to about 1.2 eV, and no value from this spectrum is corrected for that. If p, d or f levels of Pu form a band edge, spin–orbit coupling mixes them, which can brighten a weak or forbidden transition, though not one that parity forbids, and can shrink the spread between polarisations. r²SCAN misplaces the f levels of Pu, so the transitions from or to them are unreliable.", "The order of its spins splits polarisations that the given structure makes alike, so the spread of the onsets is unsure, and the birefringence may owe something to that order.", "The remaining notes are on the crystal's structure and ground state.", "The ground state's moments on plutonium are the spins alone, without the orbital moments that spin–orbit coupling brings. The real moments on plutonium, and their order, may be quite different, or they may vanish.", "Its opposed Pu moments are equal, as in an antiferromagnet, and it counts as ferrimagnetic only because the cell that was calculated lacks the symmetry that relates their sites in the structure that is given.", "A distortion to a lower symmetry strains the crystal by up to 0.5% and shifts atoms by up to 0.05 Å, which is averaged out in the structure that is given."]}, "run_times": {"this_property": ["HSE06 single point with band energies, 2 runs (12 atoms, 24 k-points, bands at 5 k-points, spin-polarised): 7.7 to 10 min each on 16 vCPUs (Intel Xeon).", "PBEsol+U single point, 2 runs (12 atoms, 12 k-points, spin-polarised): 19 to 98 s each on 4 vCPUs (Intel Xeon).", "PBEsol+U search for the lowest filling of the orbitals (12 atoms, 12 k-points, spin-polarised, light settings): 88 s on 4 vCPUs (Intel Xeon).", "r²SCAN single point with independent-particle optics, 2 runs (12 atoms, 144 k-points, spin-polarised): 4.7 min (1 k-point for the optics, 43 empty bands) and 28 min (78 empty bands, k·p interpolation between the k-points) on 16 vCPUs (Intel Xeon).", "Together these used 14 vCPU-hours."]}}